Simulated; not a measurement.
{"formula": "SrPd4Ga6", "space_group": "P-6m2", "property": "orbital make-up of the electronic states", "method": {"name": "r²SCAN, with Löwdin's projections of the states", "program": "our DFT code", "known_error": "In our tests on 61 crystals, our DFT code and VASP agreed within 0.05 eV on a centre and 1 point on a share nine times in ten, but another choice of orbitals often changes a share by 10 to 60% of itself, and typically moves a centre by 0.1 eV, or by 0.3 for an early metal's d and 0.7 for a metal's p."}, "notes": ["Our DFT code projects the states on free atoms' orbitals, made orthogonal by Löwdin's method, and our own script averages over energy, so counts and shares are approximate.", "A shell's centre is the mean energy of the middle 80% of its filled states, over all its element's atoms, and its marks are the means around their 10% and 90% points. Its count includes its share of the bonds, so a formally empty shell has one too.", "Energies are from the Fermi level, and states are counted down to −12 eV, or −17 for Ga 4s and Ga 4p. A shell may have gaps between its marks, so its centre is a mean and needn't be a level. Weight in a distant band can pull a mark far out, and the centre too.", "Densities of states are of both spins, and are converged to about 5%, except beside narrow peaks and in dips. Those at the Fermi level are averaged over about 0.1 eV, so beside a steep edge they take in its tail.", "The rest of the states lies in shells that aren't named, such as most elements' outer s, or in no orbital, as between the atoms. Most metals' empty p shells aren't projected on, so their neighbours' counts and shares take in part of that weight.", "The empty d shell of Sr is projected on for the shares, and not for the counts.", "The d shell of Sr is wide enough to take in part of the neighbours' states, so its weight at the Fermi level can be too high."], "structure": {"cell": {"a": 7.329, "c": 4.107}, "sites": [["Sr", "1a", 0, 0, 0], ["Pd", "1c", "1/3", "2/3", 0], ["Pd", "3k", 0.7949, 0.2051, 0.5], ["Ga", "3j", 0.5352, 0.4648, 0], ["Ga", "3k", 0.2007, 0.7993, 0.5]], "relaxed_in": "r²SCAN", "starting_structure": "a calculated one from the Alexandria database"}, "values": {"filled_shells": {"Pd 4d": {"electrons_per_atom": 9.3, "centre_eV": -3.55, "lower_mark_eV": -5.3, "upper_mark_eV": -2.1}, "Ga 4s": {"electrons_per_atom": 1.2, "centre_eV": -6.3, "lower_mark_eV": -9.4, "upper_mark_eV": -1.3}, "Ga 4p": {"electrons_per_atom": 2.1, "centre_eV": -3.52, "lower_mark_eV": -7.9, "upper_mark_eV": -0.6}}, "states_at_the_fermi_level_per_eV_per_atom": 0.3, "mean_states_per_eV_per_atom_in_ranges_from_the_fermi_level": {"−1.5 to 0 eV": 0.4, "−0.3 to 0 eV": 0.32, "0 to 0.3 eV": 0.32, "0 to 1.5 eV": 0.29}, "shares_at_the_fermi_level_percent": {"Ga 4p": 47, "Pd 4d": 24, "Ga 4s": 14, "Sr 4d": 9, "the rest": 6}, "states_at_the_fermi_level_per_eV_per_atom_of_its_element": {"Sr 4d": 0.28, "Pd 4d": 0.2, "Ga 4s": 0.078, "Ga 4p": 0.26}}, "ground_state": {"method": "r²SCAN", "program": "our DFT code", "energy_above_hull_meV_per_atom": 49, "magnetic_order": "none"}, "notes_on_the_results": {"notes": ["Within 1.5 eV of the Fermi level the density of states, per eV and atom and averaged over about 0.1 eV, is highest (0.55) at −1.45 eV. Within 1.5 eV of the Fermi level it is lowest (0.24) at +0.80 eV."]}, "run_times": {"this_property": ["Our DFT code, r²SCAN single point with density of states, 2 runs (11 atoms, 324 k-points, 1,936-point k-mesh for the density of states): 30 to 37 s each on 16 vCPUs (AMD EPYC).", "Of these, the runs added for the analysis of the shells (methods run: r²SCAN) used 9.9 vCPU-minutes.", "Of these, the runs added for the analysis of the Fermi level (methods run: r²SCAN) used 8.0 vCPU-minutes.", "A calculation may also rest on runs that weren't added for it."]}}